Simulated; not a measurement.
{"formula": "Mg3Cr2Si3O12", "space_group": "Ia-3d", "property": "dielectric response", "method": {"name": "r²SCAN+U (U = 1 eV on Cr) finite displacements for the vibrations and the Born charges, by forces and Berry phases, and HSE06 perturbation theory for the electronic permittivity, at 0 K, in its magnetic order", "program": "dft", "known_error": "In our tests of this method on magnetic insulators in which HSE06 gave a value, most of them with a U, the electronic permittivity was typically 5% from the measured one (12 crystals, whose mean errors reached 10%), and the static one typically 7% (15, many measured at room temperature, whose mean errors reached 21%)."}, "notes": ["Perturbation theory here doesn't take r²SCAN with spin, so the electronic permittivity is HSE06's, on the same structure.", "The indices and the reflectance, at normal incidence, hold well below the gap and above the vibrations, and the polarisability is by Clausius and Mossotti's relation.", "Tensors have x along a and y in the plane of a and b, and a Born tensor is that of the atom at its site's listed position, with a row for each direction of the field.", "The listed frequencies are harmonic, at Γ and transverse, with each degenerate set given once. Stability away from Γ wasn't calculated.", "The remaining notes are on the crystal's structure and ground state.", "In our tests on oxides, the gap in r²SCAN with a U missed measured ones by 0.5 eV on average, and was about as often too wide as too narrow.", "r²SCAN+U can choose the wrong magnetic order, or give one to a crystal that really has none."], "caution": "The crystal's structure or ground state is in some doubt; see the notes after the results.", "values": {"static_permittivity": 13.6, "electronic_permittivity": 3.32, "ionic_permittivity": 10.3, "refractive_index": 1.82, "principal_refractive_indices": [1.823, 1.823, 1.823], "birefringence": 0.0, "reflectance_below_the_gap": 0.085, "electronic_polarisability_Å3_per_formula_unit": 20.4, "static_permittivity_tensor": [[13.6, 0, 0], [0, 13.6, 0], [0, 0, 13.6]], "electronic_permittivity_tensor": [[3.32, 0, 0], [0, 3.32, 0], [0, 0, 3.32]], "born_charges_e": [{"site": "Mg", "mean": 2.27, "tensor": [[2.27, 0, 0], [0, 2.28, 0.15], [0, 0.15, 2.28]]}, {"site": "Cr", "mean": 3.19, "tensor": [[3.19, -0.28, -0.12], [-0.12, 3.19, -0.28], [-0.28, -0.12, 3.19]]}, {"site": "Si", "mean": 3.41, "tensor": [[3.6, 0, 0], [0, 3.31, -0.48], [0, 0.48, 3.31]]}, {"site": "O", "mean": -1.95, "tensor": [[-1.74, 0.05, -0.46], [0.11, -1.52, -0.09], [-0.6, 0.11, -2.58]]}], "infrared_active_frequencies_cm-1": [112, 116, 174, 194, 232, 282, 306, 334, 378, 404, 444, 517, 562, 646, 841, 862, 932], "permittivity_that_each_adds": [0.02, 3.16, 2.79, 0.0, 0.11, 0.05, 1.24, 0.37, 0.07, 0.7, 0.45, 0.02, 0.34, 0.0, 0.54, 0.24, 0.22], "other_optical_frequencies_cm-1": [107, 116, 120, 155, 162, 173, 174, 180, 188, 196, 197, 201, 208, 236, 250, 253, 257, 259, 269, 280, 284, 287, 291, 303, 305, 309, 313, 316, 323, 335, 336, 341, 342, 356, 365, 367, 368, 375, 376, 387, 397, 425, 450, 462, 467, 469, 471, 472, 495, 499, 500, 504, 519, 538, 570, 571, 593, 604, 617, 624, 624, 632, 687, 851, 861, 865, 874, 874, 879, 880, 892, 902, 904, 907, 913, 945, 954, 982, 1013, 1045], "highest_polar_longitudinal_frequency_cm-1": 1030}, "structure": {"cell": {"a": 11.609}, "sites": [["Mg", "24c", 0.125, 0, 0.25], ["Cr", "16a", 0, 0, 0], ["Si", "24d", 0.375, 0, 0.25], ["O", "96h", 0.0338, 0.0541, 0.657]], "relaxed_in": "r²SCAN+U (U = 1 eV on Cr)", "starting_structure": "a calculated one from the Materials Project"}, "ground_state": {"method": "r²SCAN+U", "program": "dft", "energy_above_hull_meV_per_atom": 49, "magnetic_order": "antiferromagnetic", "kind_of_order_is_decided_in_this_method": false}, "notes_on_the_results": {"notes": ["Of the 10.3 that the ions add to the mean permittivity, 3.16 comes from the vibration at 116 cm⁻¹ (kinetic energy 67% Mg, 16% Cr and 15% O), 2.79 from that at 174 cm⁻¹ (81% Mg and 10% O) and 1.24 from that at 306 cm⁻¹ (41% Mg, 36% O, 12% Cr and 11% Si). The polar vibrations' mean frequency, weighted by what each adds and taken over inverse squares, is 171 cm⁻¹.", "The lowest optical vibration's kinetic energy is 76% Mg and 22% O, and the highest one's 61% O and 38% Si.", "The structure's symmetry forbids piezoelectricity.", "For comparison, the crystal was relaxed again and calculated wholly in PBEsol, with a U of 2.8 eV on Cr. Its volume there is the same. Its gap on the k-mesh is then 3.52 eV. That gives a mean electronic permittivity of 3.76 and a static one of 13.5, with the lowest vibration at 109 cm⁻¹. That relaxation, and any run in PBEsol with phonons or Berry phases, count in this record's times, but not in its values.", "The remaining notes are on the crystal's structure and ground state.", "The magnetic order is undecided, since the lowest states are too close to rank with confidence.", "The gap depends on the order: in r²SCAN+U and on the same k-points, another state, with a net moment of 1.5 μB per formula unit, has a gap that is 0.15 eV narrower."]}, "run_times": {"this_property": ["r²SCAN+U finite-difference Γ-point phonons with their ground state (80 atoms, 3×3×3 k-mesh, spin-polarised): 21 min on 16 vCPUs (AMD EPYC).", "r²SCAN+U single point with Berry-phase polarisation, 12 runs (80 atoms, 3×3×3 k-mesh, spin-polarised): 4.6 to 21 min each on 16 vCPUs, summing to 3.0 h.", "HSE06 single point (80 atoms, 2×2×2 k-mesh, spin-polarised): 92 s on 16 vCPUs (AMD EPYC).", "HSE06 DFPT permittivity and Born charges with their ground state (80 atoms, 2×2×2 k-mesh, spin-polarised): 22 min on 32 vCPUs (AMD EPYC).", "PBEsol+U single point, 2 runs (80 atoms, spin-polarised): 22 s (3×3×3 k-mesh) and 25 s (4×4×4 k-mesh) on 16 vCPUs (AMD EPYC).", "PBEsol+U relaxation (80 atoms, 3×3×3 k-mesh, spin-polarised, 6 steps): 32 s on 16 vCPUs (AMD EPYC).", "PBEsol+U single point with band energies, 2 runs (80 atoms, 4×4×4 k-mesh, spin-polarised): 31 s (bands at 4 k-points) and 37 s (bands at 8 k-points) on 16 vCPUs (AMD EPYC).", "PBEsol+U DFPT Γ-point phonons, permittivity and Born charges with their ground state (80 atoms, 3×3×3 k-mesh, further k-points of its own for the field's response, spin-polarised): 10 min on 16 vCPUs (AMD EPYC).", "Together these used 68 vCPU-hours."]}}